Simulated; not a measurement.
{"formula": "Fe2(PO4)Cl", "space_group": "C2/c", "property": "Bader charges", "method": {"name": "r²SCAN+U (U = 2.5 eV on Fe), with Bader's analysis of the density", "program": "our DFT code", "known_error": "In our tests on over 100 crystals, our DFT code's and VASP's mean charges of an element differed by 0.01 e in the median, and by about 0.3 e at most, in perchlorates, where our DFT code's match a calculation with all the electrons."}, "notes": ["A Bader charge is not an oxidation state: in a salt it's usually smaller, and in an alloy it also counts how the atoms share the space.", "Our own script averages the atoms' charges, and gives any maximum of the density on a bond between two like atoms of a non-metal or metalloid to those atoms.", "The remaining notes are on the crystal's structure and ground state.", "In our tests on oxides, the gap in r²SCAN with a U missed measured ones by 0.5 eV on average, and was about as often too wide as too narrow.", "r²SCAN+U can choose the wrong magnetic order, or give one to a crystal that really has none."], "caution": "The crystal's structure or ground state is in some doubt; see the notes after the results.", "structure": {"cell": {"a": 13.681, "b": 9.248, "c": 9.347, "beta": 132.18}, "sites": [["Fe", "4a", 0, 0, 0], ["Fe", "4e", 0, 0.2845, 0.25], ["Fe", "8f", 0.1884, 0.2569, 0.1777], ["P", "8f", 0.2299, 0.0119, 0.4798], ["O", "8f", 0.1287, 0.1016, 0.289], ["O", "8f", 0.1487, 0.064, 0.0181], ["O", "8f", 0.1705, 0.3846, 0.351], ["O", "8f", 0.1976, 0.4049, 0.0413], ["Cl", "8f", 0.0695, 0.2723, 0.5742]], "relaxed_in": "r²SCAN+U (U = 2.5 eV on Fe)", "starting_structure": "a measured one from the Crystallography Open Database"}, "values": {"mean_charges_e": {"Fe": 1.49, "P": 3.89, "O": -1.54, "Cl": -0.71}, "mean_basin_volumes_Å3": {"Fe": 10.4, "P": 2.8, "O": 14.7, "Cl": 26.5}}, "ground_state": {"method": "r²SCAN+U", "program": "our DFT code", "energy_above_hull_meV_per_atom": 0, "magnetic_order": "ferrimagnetic", "kind_of_order_is_decided_in_this_method": false}, "notes_on_the_results": {"notes": ["The remaining notes are on the crystal's structure and ground state.", "The magnetic order is undecided, since the lowest states are too close to rank with confidence."]}, "run_times": {"this_property": ["Our DFT code, r²SCAN+U single point with Bader charges (32 atoms, 96 k-points, spin-polarised): 3.9 min on 16 vCPUs (AMD EPYC)."]}}